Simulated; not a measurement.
{"film": "amorphous In–Ga oxide (In:Ga = 3:1)", "defect": "an added water molecule", "series": "Water molecules in amorphous In–Ga oxide (In:Ga = 3:1), from site to site", "method": "Plane-wave PAW DFT in our DFT code, at the one k-point (¼, ¼, ¼) and at the film's own fixed lattice. r²SCAN found the structures, with the middle of a smooth cutoff at 330 eV in the searches and then at 540 eV. HSE06, DD-PBE0 and HISS are single points at those structures, at 510 eV. DD-PBE0 has 1/ε∞ = 0.255 of exact exchange, by the film's calculated ε∞, and HISS is a double range-separated hybrid. An even number of electrons was relaxed without spin, and then tested for a lower magnetic state in r²SCAN, but not in the hybrids. \"HSE06, relaxed\" is no single point, but has each structure converged again in HSE06. At each charge DFT relaxed starting structures about the site. Where a first round of those gave a form of the wanted sort, with an even number of electrons, a learned potential proposed more. The lowest form of that sort was taken, which needn't be the lowest in the cell. Where hops were searched, it then settled, step by step, into any lower minimum that it reaches with its charge kept, either over less than 0.2 eV or, if that minimum is no hop away, by a way no higher than its lowest hop. The film wasn't annealed about it. Only the neutral molecule was searched, whole or split into two hydroxyls. For those, each H in turn was also tried on every O within 6 Å of the chosen one, so they needn't be neighbours. The first starts lay within about 3.5 Å of the chosen O, and were followed wherever they relaxed to. No dispersion correction was added, which would lower a molecule's energy in the film. Its turning and rattling are treated as harmonic vibrations, which is crude in a wide void. A formation energy counts from the free molecule at rest. The edges are from a 2×2×2 mesh through Γ. Electrons that spread over more than a quarter of the atoms are the band's, and give no value. Atoms' charges and spins, lengths and harmonic wavenumbers are r²SCAN's, the last with all but the defect's own atoms held. A free energy adds the ideal gases, those atoms' modes and an O₂'s spin states, less the chosen O's three modes for each O of the film that those atoms include or replace, and no other change in the film's vibrations or edges. To see whether the glass itself had relaxed, each of r²SCAN's forms was undone and relaxed, which can miss a gain. A form one hop away wasn't, and may include one. It's the end of a hop that was recorded, and others may end lower. In, Ga and Zn count as bonded to O, F or N within 2.65, 2.35 and 2.5 Å, and to Cl within 0.35 more. Two anions are bonded within 2.1 Å, or 2.3 with Cl. A metal's count of O leaves out an added O₂. Its bond to O is broken or made if it passes that length by 0.15 Å on both sides. Coordinates are in Å from the middle of the defect's anions, or from the O that has most of a lone hole, as are a form's distances to the chosen site and to other forms. The film's change leaves out any atom that is added or taken out, with its bonds.", "film's_making": "The film is modelled by 8 cubic, periodic and stoichiometric cells of 180 atoms, with no surface and no hydrogen of their own. A learned potential cooled each from a melt, at 10 K/ps from 1,900 to 700 K, at no pressure. r²SCAN relaxed the cells to zero pressure, though a cube keeps a shear stress of about 1 GPa, and aged them: it put a vacancy (neutral, and +2) or a proton at each O, or a hydride beside each metal atom, relaxed, undid that and relaxed again, and kept any form that was over 0.04 eV lower with no O–O or metal–metal bond. A wider search can still find lower ones. A sputtered or ALD film isn't made so, and its structure may differ.", "known_errors": "At 30 sites of ten such defects in three compositions, r²SCAN's search was repeated with up to twice the starts and other random shakes. Of their 55 forms, 51 kept their energy within 0.05 eV. The other four differed by 0.3 to 0.5 eV (20 to 35% of r²SCAN's mean gap), two each way, so a search can miss a lower form. In cells four times as large, relaxed again in r²SCAN at the lower cutoff and with no new search, 55 formation energies moved by 0.13 eV, and 39 levels by 0.12 (root mean squares; both about 9% of that gap). Those of charged added O, of two holes and of two trapped electrons moved by up to 0.5. At the same structures, 16 r²SCAN levels differed in VASP by 0.04 eV, and 47 formation energies by 0.08 (root mean squares; 3 and 6% of that gap).", "lab_check": "No energy or level of this defect in an amorphous film was compared with a measurement, so those and their trends with composition are unchecked. In crystals, the enthalpies of making Zn(OH)₂, GaOOH and In(OH)₃ from their metals' oxides and water vapour were compared with measured ones, at 298 K and with r²SCAN's harmonic modes. HSE06's were 20% off (0.14 eV for each H₂O; a root mean square), within our bar of 0.2 eV, DD-PBE0's 19%, HISS's 18% and r²SCAN's 6%. HSE06's changes between metals were off by 97% of the measured changes (0.2 eV), which misses our bar of 50%, mostly as it binds GaOOH's water too weakly. The other hybrids' were about as far off, and r²SCAN's by 25%.", "cell": {"atoms": "In54 Ga18 O108", "side_Å": 13.27, "film's_density_g/cm³": 6.51}, "site": "cell 1, site 112, an O that was chosen beside its cell's widest void, though its defect then led to a lower form of the cell", "cell's_gap_eV": {"r²SCAN": 1.4, "HSE06": 2.4, "DD-PBE0": 3.14, "HISS": 3.38, "HSE06, relaxed": 2.44}, "charges": [{"charge": "0", "starting_structures": "179", "it_is": "two hydroxyls", "its_anions": [{"atom": "O", "its_metals_(and_how_many_O_each_has)": "In at 2.06 Å (5 O), In at 2.16 Å (6 O)", "Bader_charge_e": -1.28}, {"atom": "O", "its_metals_(and_how_many_O_each_has)": "In at 2.17 Å (5 O), In at 2.21 Å (6 O)", "Bader_charge_e": -1.29}], "hydrogen": [{"nearest_O_Å": 0.978, "next_O_Å": 1.92, "between_those_O_Å": 2.89, "nearest_O's_metals": "In at 2.06 Å (5 O), In at 2.16 Å (6 O)", "other_H_Å": 2.229, "Bader_charge_e": 0.62}, {"nearest_O_Å": 0.988, "next_O_Å": 1.81, "between_those_O_Å": 2.78, "nearest_O's_metals": "In at 2.17 Å (5 O), In at 2.21 Å (6 O)", "other_H_Å": 2.229, "Bader_charge_e": 0.61}], "from_the_chosen_site_Å": 4.48, "film's_change": {"furthest_move": "O by 1.27 Å", "move_over_0.5_Å": "8 O, 8 In and 1 Ga", "bonds_broken": "10 In–O and 1 Ga–O", "bonds_made": "8 In–O"}, "its_own_atoms'_wavenumbers_cm⁻¹": [3471, 3286, 1136, 1070, 894, 587, 525, 452, 347, 301, 212, 161], "to_add_for_a_free_energy_eV": {"against": "0.01 bar of H₂O"}, "lowest_form_of_the_other_sort": {"it_is": "a whole molecule", "its_anions": [{"atom": "O", "its_metals_(and_how_many_O_each_has)": "In at 2.43 Å (6 O), In at 2.47 Å (7 O)", "Bader_charge_e": -1.3}], "hydrogen": [{"nearest_O_Å": 1.015, "next_O_Å": 1.48, "between_those_O_Å": 2.47, "nearest_O's_metals": "In at 2.43 Å (6 O), In at 2.47 Å (7 O)", "other_H_Å": 1.639, "Bader_charge_e": 0.63}, {"nearest_O_Å": 0.986, "next_O_Å": 1.84, "between_those_O_Å": 2.82, "nearest_O's_metals": "In at 2.43 Å (6 O), In at 2.47 Å (7 O)", "other_H_Å": 1.639, "Bader_charge_e": 0.63}], "from_the_chosen_site_Å": 2.91, "film's_change": {"furthest_move": "O by 0.41 Å", "bonds_broken": "1 Ga–O"}, "its_own_atoms'_wavenumbers_cm⁻¹": [3311, 2702, 1580, 1146, 905, 818, 421, 262, 199], "to_add_for_a_free_energy_eV": {"against": "0.01 bar of H₂O", "100 °C": 0.86}}}], "notes": ["Adding this defect and undoing it lowered the cell by 0.28 eV in r²SCAN, so the search began again from the lower cell, in which the chosen O may have moved, and all values are counted from that.", "At charge 0, a lower form of at least one sort was kept from the search before that. Its film's change may include the difference between the two cells."], "note_on_the_runs": "A run of rough relaxations has up to four, with the time of all and the steps of the longest.", "run_times": ["rough r²SCAN relaxations of a search, in our DFT code, 97 runs (180 to 183 atoms): 93 to 2,873 s each on 4 vCPUs (AMD EPYC, Intel Xeon).", "relaxations with a learned potential, and not DFT, 2 runs (183 atoms): 5 to 8 s each on one shared H100.", "r²SCAN relaxation and single point, in our DFT code, 5 runs (180 to 183 atoms): 177 to 424 s each on 8 vCPUs (AMD EPYC, Intel Xeon).", "single points in HSE06, DD-PBE0, HISS, with the search for lower states, in our DFT code, 3 runs (180 to 183 atoms): 42 to 49 s each on one H100.", "HSE06 relaxation and single point, in our DFT code, 3 runs (180 to 183 atoms): 25 to 29 s each on one H100.", "r²SCAN force constants by finite differences, in our DFT code, 3 runs (180 to 183 atoms): 482 to 1,960 s each on 8 vCPUs (AMD EPYC, Intel Xeon).", "the molecule H₂O in each method, with its modes, in our DFT code (3 atoms): 270 s on 8 vCPUs (AMD EPYC).", "rough r²SCAN relaxations of a search, in our DFT code (180 atoms): 10 s on one H200.", "single points in r²SCAN, HSE06, DD-PBE0, HISS, with the search for lower states, in our DFT code (180 atoms): 142 s on one H100.", "single points in HSE06, with the search for lower states, in our DFT code (180 atoms): 44 s on one H100.", "r²SCAN relaxation and single point, in our DFT code (180 atoms): 19 s on one H200."]}